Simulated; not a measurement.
{"material": "amorphous La₆₂Si₂₀Al₁₈ oxide", "family": "silicate, aluminate and oxynitride glasses", "design": {"Al": 18, "Mg": 0, "Sr": 0, "La": 62, "Y": 0, "Sc": 0, "Ta": 0, "Ti": 0, "nitrogen": 0}, "nominal_atomic_percent": {"La": 23.85, "Si": 7.69, "Al": 6.92, "O": 61.54}, "method": "A learned potential (a NEP fitted to r²SCAN) cooled 16 melts of about 402 atoms from 3400 K at 7 K/ps in LAMMPS. Anions were kept from pairing in the melts, and any percentage of N in the name is of the anions. The densities and neighbours are the potential's, at 300 K, over the 16 that stayed amorphous. The mean coordination counts the anions around a cation, which lie within 2.4 Å of Al, 3.2 Å of La and 2.1 Å of Si. The neighbours are counted in the same way. The rest are means over small cells, which the potential quenched faster. r²SCAN in the DFT code relaxed the atoms without spin, in a cell whose volume the potential had set, and HSE06 was run on the result. A gap lies between a cell's highest filled and lowest empty levels at Γ, so tail and defect states count. The formation energy is from the elements' crystals and O₂ and N₂ molecules, with no correction. The quench is many orders of magnitude faster than any real melt's, and the glass has no hydrogen or pores, so a deposited film may be denser or lighter. This composition may crystallise or unmix when it is really melted.", "check_against_measurements": {"summary": "This method's density was compared with 56 measurements on bulk silicate, aluminate and oxynitride glasses, of which 23 were new after the potential's last refit. It was 4% low on average and 11% low at worst, in the only glass with Ta, and a change between two glasses was off by 3.7% (root mean square). Only one glass had Ti, and every one with nitrogen also had Mg, Sr, Sc, Y or La. The number density is the same quantity over the known mean mass, so it has the same errors. No deposited film was compared, and nor was any gap, formation energy or coordination number.", "properties": {"density": {"bar": "met", "least_change_taken_as_resolved": "8%"}, "number density": {"bar": "met", "least_change_taken_as_resolved": "8%"}}}, "density_g_per_cm3": {"mean": 5.114, "standard_error": 0.013}, "atoms_per_nm3": {"mean": 65.54, "standard_error": 0.158}, "mean_coordination": {"mean": 5.915, "standard_error": 0.014}, "formation_energy_ev_per_atom": {"mean": -3.461, "standard_error": 0.003}, "r2scan_gap_ev": {"mean": 4.207, "standard_error": 0.038}, "hse06_gap_ev": {"mean": 5.272, "standard_error": 0.04}, "each_glass_density_g_per_cm3": [5.089, 5.009, 5.076, 5.112, 5.195, 5.073, 5.069, 5.143, 5.087, 5.156, 5.165, 5.096, 5.105, 5.191, 5.165, 5.097], "neighbours": {"Al": {"O": {"number": 4.074, "distance_angstrom": 1.778}}, "La": {"O": {"number": 7.067, "distance_angstrom": 2.561}}, "Si": {"O": {"number": 4.0, "distance_angstrom": 1.639}}}, "small_cells": {"asked": 6, "relaxed": 6, "with_hse06": 6, "whose_relaxation_ended_early": 0, "with_crystalline_order": 0}, "run_times": ["a learned potential's quench at 7 K/ps in LAMMPS, 4 melts to a run, 4 runs (398 to 403 atoms): 3,754 to 3,814 s each on 4 vCPUs (AMD EPYC).", "a learned potential's quench of 6 small cells in LAMMPS (78 atoms): 210 s on 4 vCPUs (AMD EPYC).", "r²SCAN relaxation, 6 runs (78 atoms): 32 to 100 s each on 16 vCPUs (AMD EPYC, Intel Xeon).", "r²SCAN single point, 6 runs (78 atoms): 8 to 29 s each on 16 vCPUs (AMD EPYC, Intel Xeon).", "HSE06 single point, 6 runs (78 atoms): 18 to 83 s each on 16 vCPUs (AMD EPYC, Intel Xeon)."]}